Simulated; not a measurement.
{"step": "CCHCHC(C)O* → CCHCHCC* + O*", "face": "Ir(211)", "about": "Part of a network of reactions for the thermal atomic layer deposition of Ir on itself. The slab was cut from the crystal at rev-vdW-DF2's lattice (a = 3.859 Å), and is 8.5 Å thick, with its lowest 50% of atoms held. It has (111) terraces three atoms wide, between (100) steps. In rev-vdW-DF2's tests of this slab with Cl, CO and an adatom, a finer k-mesh than the energies' moved an energy of adsorption by up to 0.008 eV (0.4%), a wider cell (where the site was the same) by 0.009 eV (0.5%), and more held layers by 0.02 eV (1.2%), where the percentages are of those energies' mean size.", "method": "Plane-wave PAW DFT in our DFT code. rev-vdW-DF2 made the structures and vibrations, from starts that learned potentials proposed, and r²SCAN+rVV10, optB88-vdW and RPBE are single points on those structures. optB88-vdW is close kin to rev-vdW-DF2, so their agreement shows little, and RPBE has no dispersion, so it binds large fragments too weakly. A star marks what is adsorbed. Each fragment is alone in its cell on a clean face, where a film that grows is crowded and rough. Energies are electronic, with no zero-point energy unless they say so. The slab is Ir72, with its lowest 36 atoms held, in a cell of 1.09 nm² by 25 Å, with a dipole correction. Its k-mesh is 2×2 shifted for structures and 3×3 shifted for energies, which are extrapolated from a Gaussian smearing of 0.2 eV. Each energy had a search for lower electronic states. rev-vdW-DF2's also tested for a magnet, and the other methods have spin only where it found one. Wavenumbers are with the slab held still, so by the reduced mass the stretch of a bond to one of its atoms is too low, by up to about half where that atom is much the lighter. Reactants and products are each at their lowest found, and apart, from runs that aren't among those timed here. Atoms count as bonded within 1.22 times the sum of their covalent radii plus 0.1 Å, and hollows of different stacking aren't told apart.", "search": "The learned potential PET-MAD began 18 scans and 40 guesses with the bonds half made, and refined the lowest, which it also tried at 24 other places. Another learned potential climbed from 32 copies of the lowest tops. A second search began from a low pose of CCHCHC(C)O* that DFT had relaxed, and DFT also tried pulling that apart. DFT tried 2 of the lowest paths, and a lower one may exist. Moves between sites and conformers are taken to be faster than the step. One calculator jumped between all these structures, which is the likely cause of any warning on its trajectory's energy.", "known_errors": ["Against 15 barriers of small molecules on Ru, Rh, Ir and NiAl, derived from measurements (three are those of functionals that match molecular beams, one of them RPBE), the mean absolute error was 0.41 eV (46% of the mean size) in rev-vdW-DF2, 0.50 (55%) in r²SCAN+rVV10, 0.35 (39%) in optB88-vdW and 0.16 (18%) in RPBE. On average rev-vdW-DF2 put the 7 from the gas 0.56 eV (77%) too low, the 5 splittings on the surface 0.29 eV (31%) too low and the 3 recombinations 0.28 eV (22%) too high. In rev-vdW-DF2, 29 differences between them of over 0.2 eV (0.87 on average) were 58% off, and 86% had the right sign. So rev-vdW-DF2 missed our pass mark (0.2 eV and 25%, with differences under 50% off and 85% right in sign). RPBE met it. Trends between faces are barely tested. No measured case had a halogen, a precursor or a large ligand, or was on Mo or a silicide.", "A random 162 steps were searched again on PET-MAD alone, about three times as hard and from another seed. In rev-vdW-DF2 its top was over 0.1 eV lower (about 14% of a typical barrier) in 24, and that much higher in 11. Only 10 of the lower ones were converged saddles that lead to the products, and those were at most 0.5 eV lower.", "As a test of the program alone, VASP made r²SCAN+rVV10 single points on the same structures for 1099 steps of smaller fragments without spin. Its barriers differed from our DFT code's by a mean 0.004 eV (0.6% of their mean size), and by at most 0.03."], "outcome": "The top is a saddle that was converged on DFT's forces, with a negative curvature along its mode. DFT relaxations from its two sides gave the structures before and after it. Those could stop at 0.05 eV/Å, so either may be a shelf and no true minimum.", "top_above_the_reactants_eV": {"rev-vdW-DF2": 1.53, "r²SCAN+rVV10": 1.69, "optB88-vdW": 1.4, "RPBE": 1.39, "range": "0.30 eV, 20% of their mean size (0.29 eV without RPBE)"}, "reaction_energy_eV": {"rev-vdW-DF2": -0.21, "r²SCAN+rVV10": -0.25, "optB88-vdW": -0.24, "RPBE": -0.44, "range": "0.23 eV, 81% of their mean size (0.04 eV without RPBE)", "signs": "agree"}, "rates": {"about": "By transition-state theory, at kT/h over the highest in free energy of the top and the two sides, with no tunnelling, diffusion or count of equivalent paths. Where two fragments meet, a constant is per site, and is to be multiplied by both coverages. The adsorbate's atoms vibrate harmonically on a rigid slab, with imaginary modes and those under 50 cm⁻¹ raised to that, which understates the entropy of what is loosely bound.", "°C": [200, 300, 400], "forward": {"rev-vdW-DF2_zero_point_change_to_the_top_eV": -0.05, "rev-vdW-DF2_prefactor_over_the_top_at_300_°C_per_s": "1.6e+13", "log10_rate_constant_per_s": {"rev-vdW-DF2": [-2.6, 0.2, 2.2], "r²SCAN+rVV10": [-4.4, -1.2, 1.0], "optB88-vdW": [-1.3, 1.3, 3.1], "RPBE": [-1.1, 1.4, 3.2], "range": [3.3, 2.6, 2.2], "range_without_RPBE": [3.1, 2.5, 2.1]}}, "backward": {"rev-vdW-DF2_zero_point_change_to_the_top_eV": -0.03, "rev-vdW-DF2_prefactor_over_the_top_at_300_°C_per_s": "1.3e+13", "log10_rate_constant_per_s": {"rev-vdW-DF2": [-5.2, -2.0, 0.3], "r²SCAN+rVV10": [-7.4, -3.8, -1.2], "optB88-vdW": [-4.1, -1.1, 1.1], "RPBE": [-6.1, -2.7, -0.3], "range": [3.3, 2.7, 2.3], "range_without_RPBE": [3.3, 2.7, 2.3]}}}, "in_rev-vdW-DF2": {"apart": {"CCHCHC(C)O*": "C to 3 Ir (×2); C to 1 Ir (×2); O to 1 Ir", "CCHCHCC*": "C to 3 Ir (×2); C to 2 Ir; C to 1 Ir (×2)", "O*": "O to 2 Ir"}, "along_the_path": {"before": {"eV_against_the_top_on_the_structures_mesh": -1.11, "parting_C6–O8_Å": 1.35, "bonded": "C to 3 Ir (×2); O to 2 Ir"}, "top": {"eV_against_the_top_on_the_structures_mesh": 0.0, "parting_C6–O8_Å": 1.96, "bonded": "C to 3 Ir (×2); C to 1 Ir; O to 2 Ir"}, "after": {"eV_against_the_top_on_the_structures_mesh": -0.44, "parting_C6–O8_Å": 2.68, "bonded": "C to 3 Ir (×2); C to 2 Ir; O to 2 Ir"}}, "at_the_top": {"bonds_to_the_slab_Å": {"C1–Ir(s)": [2.03, 2.05, 2.09], "C6–Ir(s)": [2.1], "C7–Ir(s)": [1.98, 2.0, 2.09], "O8–Ir(s)": [1.93, 2.13]}, "own_bonds_Å": {"C1–C2": 1.43, "C2–H3": 1.09, "C2–C4": 1.39, "C4–H5": 1.09, "C4–C6": 1.43, "C6–C7": 1.42}, "bader_charge_e": -1.27, "bader_charges_e": {"C1": -0.38, "C2": 0.02, "H3": 0.07, "C4": 0.03, "H5": 0.07, "C6": -0.01, "C7": -0.36, "O8": -0.72}, "work_function_eV": {"clean": 5.53, "with_it": 5.2}, "d_band_centre_of_the_bonded_atoms_when_clean_eV": -2.1, "largest_move_of_a_slab_atom_Å": 0.22, "wavenumbers_cm-1": "379i 144 231 276 312 326 364 428 456 479 541 603 617 704 808 895 996 1093 1169 1285 1374 1389 3043 3091", "structure_Å": "C1 0.00 0.00 0.90; C2 -0.79 -0.45 2.01; H3 -0.97 0.28 2.82; C4 -1.45 -1.66 2.07; H5 -2.15 -1.85 2.89; C6 -1.36 -2.62 1.01; C7 -0.30 -2.59 0.08; O8 -1.60 -4.50 1.53; Ir(s) -1.24 0.66 -0.65; Ir(s) 0.94 -1.13 -0.51; Ir(s) 1.21 1.43 0.04; Ir(s) -2.97 -3.65 0.13; Ir(s) 0.60 -3.75 -1.26; Ir(s) -1.60 -1.94 -1.43; Ir(s) -0.85 -5.58 0.12"}}, "run_times": ["a search for a fragment's poses with the learned potential PET-MAD (80 atoms): 1,236 s on 16 vCPUs (Intel Xeon).", "a search for a step's saddles with the learned potential PET-MAD, 2 runs (80 atoms): 536 to 1,106 s each on 16 vCPUs (AMD EPYC).", "rev-vdW-DF2 search for a saddle and its ends in our DFT code, with the learned potential PET-MAD choosing the steps, 3 runs (80 atoms): 469 to 1,789 s each on 16 vCPUs (AMD EPYC).", "rev-vdW-DF2 relaxation of a slab in our DFT code (72 atoms): 37 s on 16 vCPUs (AMD EPYC).", "rev-vdW-DF2 single point on a slab in our DFT code, with a search for lower electronic states, 3 runs (72 to 80 atoms): 23 to 1,161 s each on 16 vCPUs (AMD EPYC, Intel Xeon).", "r²SCAN+rVV10 single point on a slab in our DFT code, with a search for lower electronic states, 2 runs (72 to 80 atoms): 120 to 188 s each on 16 vCPUs (AMD EPYC).", "optB88-vdW single point on a slab in our DFT code, with a search for lower electronic states, 2 runs (72 to 80 atoms): 48 to 54 s each on 16 vCPUs (AMD EPYC).", "RPBE single point on a slab in our DFT code, with a search for lower electronic states, 2 runs (72 to 80 atoms): 37 to 51 s each on 16 vCPUs (AMD EPYC).", "searches for saddles and their ends with a learned potential, and not DFT (80 atoms): 24 s on one shared H100.", "rev-vdW-DF2 force constants of an adsorbate by finite differences in our DFT code, 2 runs (80 atoms): 585 to 1,035 s each on 16 vCPUs (AMD EPYC, Intel Xeon)."]}